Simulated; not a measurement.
{"material": "amorphous Al₀.₇Ti₀.₃O₁.₄₁N₀.₁₆ on 4H-SiC", "family": "amorphous insulators on GaN and silicon carbide", "design": {"channel": "4H-SiC", "host": "Al", "guest": "Ti", "share": 0.3, "nitrogen": 0.1}, "what": "one cell of amorphous Al₀.₇Ti₀.₃O₁.₄₁N₀.₁₆", "formula": "Al33Ti14N7O67", "method": "Quenched from the melt with the learned potential PET-MAD, which also gave the vibrations, and relaxed with its cell in r²SCAN (our DFT code). The gap with vibrations is from one snapshot, so its difference from the gap at rest is noisy. A gap is at Γ. It passes over one filled level for every 20 anions, and up to as many empty ones that are spread over fewer than ten atoms. The optical permittivity is from r²SCAN in VASP.", "check_against_measurements": {"summary": "Barriers for holes were compared with 18 photoemission values from three groups, mostly of simple oxides on GaN. A change of insulator within one group's values was 0.63 eV off, against 1.03 eV for predicting no change, but among the metal oxides alone it was hardly better than predicting no change. Barriers for electrons failed the same check (1.6 eV off, no better than no change), and oxynitrides, the interface's own dipole and the other properties are unchecked.", "properties": {"barrier for holes": {"bar": "missed, with an error in a change of 0.63 eV, where 0.5 was allowed and predicting no change gives 1.03", "least_change_taken_as_resolved": "0.65 eV"}}, "failed": {"barrier for electrons": "an error in a change of 1.63 eV, against a bar of 0.50 and 1.60 for predicting no change"}}, "known_limit": "Against 12 measured cases on GaN and SiC, ten of this method's conduction edges were within about 0.8 eV, as often high as low. MgO's was about 3 eV too low, and that of an oxide of Al and Ti 1.5 eV too high. So a change in the barrier for electrons between insulators was no better than predicting none.", "caveats": ["By our own rule, a cell is partly crystallised if its cations' strongest Bragg peak is over half a perfect crystal's. Glassy ones have 0.15 to 0.4 of it, and some lie between.", "The hybrid's gaps of these glasses can miss those of real films by about 2 eV either way. Silica's is 9.9 eV against a measured 8.9 (Afanas'ev and Stesmans, 2000), and MgO's barriers on GaN are 2.3 eV for holes and 0.1 for electrons, against a measured 1.2 and 2.8 (Supardan and colleagues, 2019)."], "quench_ps": 14.7, "partly_crystallised": false, "density_g_cm3": 3.228, "optical_permittivity_zz": 3.464, "gap_ev": {"r2scan": 3.032, "hse06": 4.231, "dielectric_dependent_pbe0": 5.369, "dielectric_dependent_pbe0_with_vibrations": 5.117}, "cations": {"Al": {"anions_around": 4.606, "median_bond_angstrom": 1.821}, "Ti": {"anions_around": 5.286, "median_bond_angstrom": 1.939}}, "largest_force_left_ev_angstrom": 0.026, "structure_from_learned_potential": {"lattice_angstrom": [[11.259, 0.0, 0.0], [0.0, 11.259, 0.0], [0.0, 0.0, 11.259]], "sites_fractional": [["O", 0.8095, 0.4112, 0.9078], ["O", 0.0034, 0.7453, 0.9195], ["N", 0.8919, 0.1353, 0.8825], ["O", 0.4089, 0.4074, 0.7584], ["N", 0.0977, 0.1093, 0.0737], ["O", 0.9161, 0.4329, 0.2689], ["O", 0.9066, 0.2756, 0.0663], ["Ti", 0.1894, 0.2199, 0.9969], ["O", 0.1991, 0.8611, 0.0686], ["O", 0.6713, 0.3034, 0.7467], ["O", 0.5389, 0.5235, 0.3538], ["N", 0.5802, 0.8077, 0.4113], ["O", 0.8919, 0.315, 0.7336], ["O", 0.5988, 0.9542, 0.6062], ["Al", 0.6185, 0.7995, 0.5734], ["O", 0.0478, 0.352, 0.4971], ["Al", 0.8214, 0.9634, 0.5695], ["Al", 0.5199, 0.2979, 0.778], ["Ti", 0.3379, 0.4306, 0.6047], ["Ti", 0.9951, 0.8058, 0.776], ["O", 0.5077, 0.3844, 0.5491], ["Ti", 0.9403, 0.8105, 0.2635], ["Ti", 0.4788, 0.2263, 0.5182], ["Al", 0.8249, 0.3285, 0.1865], ["Al", 0.939, 0.1227, 0.0476], ["Ti", 0.0791, 0.9292, 0.4464], ["Al", 0.7753, 0.1849, 0.7652], ["O", 0.0479, 0.9367, 0.2688], ["O", 0.421, 0.6251, 0.7746], ["Al", 0.9628, 0.2563, 0.602], ["Al", 0.598, 0.4042, 0.2663], ["Al", 0.1656, 0.9834, 0.1546], ["O", 0.4757, 0.3104, 0.225], ["O", 0.4293, 0.9686, 0.4264], ["Ti", 0.6487, 0.5077, 0.496], ["Ti", 0.5954, 0.9731, 0.3927], ["Al", 0.3741, 0.5167, 0.8821], ["O", 0.8421, 0.0008, 0.0707], ["O", 0.2865, 0.0354, 0.6578], ["N", 0.4342, 0.761, 0.0167], ["Ti", 0.1738, 0.3883, 0.3821], ["O", 0.9727, 0.678, 0.1755], ["Al", 0.5516, 0.0338, 0.7298], ["N", 0.5126, 0.506, 0.9848], ["O", 0.0644, 0.1648, 0.677], ["Al", 0.759, 0.1778, 0.3996], ["O", 0.5948, 0.6412, 0.5962], ["O", 0.8454, 0.1005, 0.6509], ["O", 0.1382, 0.5166, 0.2986], ["Al", 0.5734, 0.6396, 0.7508], ["Al", 0.3465, 0.2044, 0.2441], ["O", 0.059, 0.5085, 0.79], ["Al", 0.2418, 0.984, 0.7951], ["Al", 0.9723, 0.0523, 0.7535], ["O", 0.6103, 0.6617, 0.1769], ["O", 0.3877, 0.7762, 0.5896], ["O", 0.8681, 0.916, 0.7966], ["O", 0.3505, 0.1923, 0.0818], ["Al", 0.3961, 0.8115, 0.4348], ["O", 0.2271, 0.8792, 0.4374], ["O", 0.7617, 0.6271, 0.4108], ["Al", 0.7167, 0.9365, 0.1437], ["Al", 0.0636, 0.5898, 0.6592], ["O", 0.6779, 0.0694, 0.816], ["O", 0.607, 0.9941, 0.2348], ["O", 0.3176, 0.4579, 0.4315], ["O", 0.3682, 0.1811, 0.4053], ["Al", 0.1988, 0.147, 0.6029], ["Al", 0.7841, 0.9911, 0.9102], ["O", 0.0884, 0.9562, 0.7998], ["O", 0.2779, 0.0499, 0.2454], ["O", 0.7784, 0.824, 0.24], ["O", 0.4666, 0.0038, 0.8688], ["O", 0.3572, 0.703, 0.3386], ["Ti", 0.5264, 0.8516, 0.9227], ["O", 0.0356, 0.5181, 0.0428], ["O", 0.5898, 0.7906, 0.7856], ["Al", 0.1371, 0.4786, 0.922], ["O", 0.2666, 0.1166, 0.8859], ["Al", 0.9264, 0.3042, 0.9054], ["O", 0.2445, 0.6156, 0.9193], ["O", 0.71, 0.3877, 0.3785], ["Ti", 0.2975, 0.7169, 0.7022], ["O", 0.672, 0.5391, 0.808], ["O", 0.2365, 0.5521, 0.6366], ["O", 0.3868, 0.5253, 0.1719], ["Ti", 0.6955, 0.505, 0.9859], ["O", 0.0821, 0.3163, 0.9167], ["Al", 0.8709, 0.6879, 0.5268], ["O", 0.2738, 0.2867, 0.5893], ["O", 0.9636, 0.7807, 0.4154], ["Al", 0.0232, 0.5257, 0.2006], ["O", 0.5002, 0.2556, 0.926], ["Al", 0.6674, 0.7127, 0.3087], ["O", 0.2971, 0.8378, 0.8284], ["O", 0.983, 0.9415, 0.5783], ["N", 0.283, 0.3989, 0.9771], ["O", 0.9799, 0.5637, 0.513], ["O", 0.6043, 0.1678, 0.4447], ["O", 0.8578, 0.2614, 0.4869], ["O", 0.1513, 0.0868, 0.4619], ["O", 0.6946, 0.4103, 0.1364], ["Al", 0.3858, 0.5567, 0.3258], ["Al", 0.2738, 0.7662, 0.9742], ["Al", 0.9436, 0.6455, 0.0168], ["Al", 0.7716, 0.4294, 0.7456], ["O", 0.7689, 0.0192, 0.4316], ["Al", 0.2916, 0.0338, 0.4], ["O", 0.7882, 0.1964, 0.2524], ["N", 0.7798, 0.4705, 0.584], ["Ti", 0.4188, 0.3802, 0.0645], ["O", 0.9249, 0.6873, 0.6818], ["O", 0.2149, 0.2924, 0.2642], ["O", 0.7758, 0.8123, 0.5676], ["Ti", 0.884, 0.4324, 0.4504], ["Al", 0.4119, 0.1317, 0.9477], ["O", 0.134, 0.7392, 0.6833], ["O", 0.6668, 0.9041, 0.9958], ["Al", 0.4829, 0.6304, 0.0997], ["O", 0.7911, 0.6268, 0.0115], ["O", 0.4912, 0.172, 0.6798]]}, "structure_after_r2scan": {"lattice_angstrom": [[11.243, -0.242, 0.237], [-0.242, 11.232, -0.184], [0.237, -0.184, 11.137]], "sites_fractional": [["O", 0.8161, 0.415, 0.9047], ["O", 0.9991, 0.7463, 0.9212], ["N", 0.8827, 0.1382, 0.8896], ["O", 0.4247, 0.4168, 0.7506], ["N", 0.0738, 0.1132, 0.0902], ["O", 0.9237, 0.4384, 0.2772], ["O", 0.8988, 0.2906, 0.0736], ["Ti", 0.1716, 0.2155, 0.0079], ["O", 0.1864, 0.8656, 0.0707], ["O", 0.6751, 0.3043, 0.747], ["O", 0.5589, 0.5461, 0.3341], ["N", 0.5781, 0.8011, 0.4253], ["O", 0.8943, 0.3141, 0.7283], ["O", 0.6202, 0.9612, 0.607], ["Al", 0.614, 0.7952, 0.5891], ["O", 0.0552, 0.3495, 0.5001], ["Al", 0.8097, 0.9595, 0.5752], ["Al", 0.5225, 0.3023, 0.773], ["Ti", 0.3481, 0.433, 0.601], ["Ti", 0.985, 0.8068, 0.7795], ["O", 0.517, 0.3779, 0.5287], ["Ti", 0.938, 0.8081, 0.2738], ["Ti", 0.4909, 0.2174, 0.5068], ["Al", 0.8151, 0.3391, 0.2026], ["Al", 0.9038, 0.1302, 0.0942], ["Ti", 0.0805, 0.927, 0.4558], ["Al", 0.7761, 0.1878, 0.7717], ["O", 0.0445, 0.9401, 0.2815], ["O", 0.4229, 0.6327, 0.7768], ["Al", 0.9593, 0.2401, 0.5993], ["Al", 0.5936, 0.4069, 0.2564], ["Al", 0.1528, 0.989, 0.1598], ["O", 0.4677, 0.3181, 0.2192], ["O", 0.4343, 0.9728, 0.4326], ["Ti", 0.6602, 0.502, 0.4888], ["Ti", 0.6032, 0.9629, 0.3944], ["Al", 0.3755, 0.525, 0.8822], ["O", 0.8193, 0.9881, 0.0746], ["O", 0.2842, 0.039, 0.658], ["N", 0.4249, 0.767, 0.0094], ["Ti", 0.1795, 0.396, 0.3825], ["O", 0.9805, 0.6785, 0.1802], ["Al", 0.5554, 0.0427, 0.7272], ["N", 0.5184, 0.5194, 0.9782], ["O", 0.0632, 0.1641, 0.6793], ["Al", 0.7747, 0.1602, 0.3889], ["O", 0.5914, 0.6223, 0.5907], ["O", 0.8457, 0.1026, 0.6503], ["O", 0.1496, 0.5195, 0.2949], ["Al", 0.5775, 0.6285, 0.7485], ["Al", 0.3415, 0.2063, 0.2422], ["O", 0.0556, 0.5069, 0.7906], ["Al", 0.2351, 0.9826, 0.7939], ["Al", 0.9673, 0.0513, 0.7583], ["O", 0.6043, 0.7214, 0.1683], ["O", 0.391, 0.7809, 0.5989], ["O", 0.86, 0.915, 0.8002], ["O", 0.3376, 0.1998, 0.0792], ["Al", 0.396, 0.8158, 0.4442], ["O", 0.2295, 0.8779, 0.4399], ["O", 0.7655, 0.6231, 0.4084], ["Al", 0.6933, 0.8802, 0.1366], ["Al", 0.0624, 0.5897, 0.6624], ["O", 0.673, 0.073, 0.8225], ["O", 0.6108, 0.9728, 0.2369], ["O", 0.3302, 0.46, 0.4272], ["O", 0.3742, 0.1819, 0.3995], ["Al", 0.2005, 0.1488, 0.6064], ["Al", 0.7757, 0.9958, 0.9176], ["O", 0.0811, 0.956, 0.8006], ["O", 0.2767, 0.0494, 0.2425], ["O", 0.782, 0.8107, 0.2497], ["O", 0.4583, 0.0094, 0.8615], ["O", 0.3595, 0.7063, 0.3432], ["Ti", 0.5122, 0.8533, 0.9035], ["O", 0.0363, 0.5188, 0.0435], ["O", 0.5914, 0.7869, 0.7618], ["Al", 0.1355, 0.4771, 0.9177], ["O", 0.2531, 0.1123, 0.8925], ["Al", 0.9252, 0.3013, 0.9151], ["O", 0.2398, 0.619, 0.9144], ["O", 0.7101, 0.3722, 0.3501], ["Ti", 0.2949, 0.7129, 0.7075], ["O", 0.6858, 0.543, 0.8022], ["O", 0.2422, 0.549, 0.638], ["O", 0.3964, 0.5352, 0.1699], ["Ti", 0.6989, 0.5061, 0.9792], ["O", 0.0827, 0.3147, 0.9191], ["Al", 0.8708, 0.6843, 0.5293], ["O", 0.2779, 0.2903, 0.5935], ["O", 0.9691, 0.7749, 0.4233], ["Al", 0.0331, 0.5314, 0.2029], ["O", 0.4909, 0.263, 0.921], ["Al", 0.6565, 0.6997, 0.3167], ["O", 0.2923, 0.8421, 0.831], ["O", 0.9775, 0.9414, 0.5865], ["N", 0.284, 0.409, 0.9749], ["O", 0.9923, 0.5617, 0.5124], ["O", 0.618, 0.1574, 0.4328], ["O", 0.866, 0.2549, 0.4763], ["O", 0.1569, 0.0852, 0.4643], ["O", 0.6934, 0.4132, 0.1284], ["Al", 0.3955, 0.5644, 0.3247], ["Al", 0.2639, 0.7709, 0.9754], ["Al", 0.9461, 0.6434, 0.022], ["Al", 0.7831, 0.4291, 0.7414], ["O", 0.7811, 0.0079, 0.4274], ["Al", 0.297, 0.0297, 0.3972], ["O", 0.8199, 0.1823, 0.2399], ["N", 0.7849, 0.4654, 0.5753], ["Ti", 0.4144, 0.3876, 0.0581], ["O", 0.9209, 0.6799, 0.684], ["O", 0.2118, 0.2911, 0.2671], ["O", 0.7737, 0.8034, 0.5726], ["Ti", 0.9066, 0.4266, 0.4531], ["Al", 0.3995, 0.1365, 0.9428], ["O", 0.1335, 0.7379, 0.6858], ["O", 0.6503, 0.8909, 0.9813], ["Al", 0.4857, 0.6484, 0.0936], ["O", 0.7915, 0.6297, 0.0238], ["O", 0.4954, 0.1741, 0.6729]]}, "run_times": ["r²SCAN and HSE06 on the channel's crystal in our DFT code (8 atoms): 8 s on 16 vCPUs (Intel Xeon).", "melt, quench and vibrations of the glass with PET-MAD, 6 runs (121 atoms): 2,040 to 2,513 s each on 4 vCPUs (AMD EPYC).", "r²SCAN relaxation of the glass in our DFT code, 6 runs (121 atoms): 172 to 491 s each on 16 vCPUs (AMD EPYC, Intel Xeon).", "levels of the glass in our DFT code, once with HSE06 and twice with dielectric-dependent PBE0, 6 runs (121 atoms): 249 to 931 s each on 16 vCPUs (AMD EPYC, Intel Xeon).", "melt and quench of the insulator on the channel with PET-MAD, 10 runs (290 atoms): 516 to 2,586 s each on 16 vCPUs (AMD EPYC, Intel Xeon).", "r²SCAN relaxation of the stack in our DFT code, 10 runs (386 atoms): 250 to 949 s each on 16 vCPUs (Intel Xeon)."]}